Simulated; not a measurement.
{"material": "amorphous La₅₈Hf₃₆Si₆ oxide", "family": "amorphous high-κ oxides", "design": {"base": "La", "second": "Hf", "second_percent": 36, "third": "Si", "third_percent": 6, "fourth": null, "fourth_percent": 0, "nitrogen": 0}, "nominal_atomic_percent": {"Hf": 13.28, "La": 21.4, "O": 63.1, "Si": 2.21}, "method": "One cell of this glass, which learned potentials quenched from the melt and DFT then relaxed. One cell's values scatter about the glass's. Springs kept the hot anions from pairing. So fast a quench leaves more disorder than a real glass has, and the composition may really crystallise or unmix. VASP then calculated the cells in r²SCAN+rVV10 at one k-point, without spin. A cell counts as relaxed if no force is over 0.15 eV/Å. A learned potential proposes how the ions follow a strain or a field, and directions in which it slides are pinned. That can leave one cell's modulus a fifth too high. The moduli are Voigt's averages, an upper bound. Neighbours are counted within 1.32 times the cation's usual distance to its three nearest anions, and their means are over the cations. The mean bond length averages each kind of bond's median. The formation energy is from the elements' crystals and molecules, whose runs had their own cutoff and k-meshes, with no correction. The electrons' responses are plain r²SCAN's. The spectrum is of independent electrons on a finer mesh, with the empty bands raised by HSE06's shift. Tauc's line is fitted where α is 30,000 to 200,000 per cm, and no gap is given where it ends well below the cells' lowest transitions. The index is at 633 nm, from ε∞ in a finite field, with that spectrum's dispersion.", "check_against_measurements": {"summary": "Against measurements on dense films and bulk glasses of oxides and oxynitrides, this method's mean error, and its root-mean-square error in a change, were: density 1% low and 5% (45 cases); Young's modulus 18% low and 21% (29 cases); index 1% high and 3% (34 cases); dielectric constant κ 3% low and 37% (76 cases); Tauc gap 13% low and 23% (31 cases, and 1 with no value). Over amorphous materials of all sorts, they were 1% high and 2% for 50 bond lengths, and 1% high and 13% for 53 coordination numbers. No formation energy or thermal conductivity was compared.", "properties": {"density": {"bar": "met", "least_change_taken_as_resolved": "12%"}, "Young's modulus": {"bar": "missed, with an error in a change of 21% (23% among films), against a bar of 11% and 64% for predicting no change", "least_change_taken_as_resolved": "26%"}, "refractive index": {"bar": "missed, with an error in a change of 4.1% among films, against a bar of 3.5% and 19% for predicting no change", "least_change_taken_as_resolved": "7%"}, "dielectric constant κ": {"bar": "missed, with an error in a change of 37% (45% among films), against a bar of 15% and 90% for predicting no change", "least_change_taken_as_resolved": "57%"}, "Tauc gap": {"bar": "missed, with an error in a change of 23%, against a bar of 9% and 39% for predicting no change", "least_change_taken_as_resolved": "26%"}, "mean bond length": {"bar": "missed, with an error in a change of 2.7% among films, against a bar of 2% and 22% for predicting no change", "least_change_taken_as_resolved": "4%"}, "mean coordination number": {"bar": "missed, with an error in a change of 13% (15% among films), against a bar of 10% and 69% for predicting no change", "least_change_taken_as_resolved": "17%"}}}, "known_limit": "In the comparison with measurements, five of nine films with much La or Zr had a calculated κ of 1.6 to 1.8 times the measured one, though two of LaLuO₃ had a third too little. So a rise in κ that comes from adding either may not be real.", "atoms_in_the_cell": {"Hf": 14, "La": 22, "O": 65, "Si": 2}, "density_g_per_cm3": 7.136, "youngs_modulus_gpa": 92.222, "mean_coordination": 6.447, "mean_bond_length_angstrom": 2.327, "formation_energy_ev_per_atom": -3.715, "static_dielectric_constant": 23.201, "refractive_index": 2.038, "tauc_gap_ev": 5.427, "bulk_modulus_gpa": 93.223, "shear_modulus_gpa": 34.537, "electronic_dielectric_constant": 4.034, "hse06_gap_between_levels_at_gamma_ev": 5.198, "failures": [], "structure_from_the_learned_potential": {"cubic_cell_side_angstrom": 11.646, "positions_angstrom": {"Hf": [[8.084, 2.934, 4.323], [3.887, 7.439, 9.484], [7.754, 1.586, 7.947], [4.674, 4.388, 7.794], [2.173, 1.518, 6.941], [1.42, 2.114, 1.109], [9.515, 11.508, 3.925], [6.346, 1.652, 2.117], [9.933, 5.348, 10.944], [7.71, 7.555, 10.928], [11.321, 3.155, 4.87], [2.387, 8.005, 3.489], [11.287, 11.498, 7.095], [5.023, 1.918, 5.775]], "La": [[10.804, 2.984, 8.752], [3.436, 3.531, 3.355], [6.746, 8.617, 7.744], [4.981, 6.66, 1.161], [1.551, 5.795, 6.302], [0.358, 5.403, 2.445], [8.369, 5.413, 6.988], [10.344, 8.021, 8.723], [0.27, 11.383, 10.487], [3.767, 9.889, 6.135], [2.447, 4.395, 10.348], [8.368, 5.765, 2.635], [6.79, 3.57, 11.067], [5.269, 6.416, 5.008], [10.633, 9.122, 1.469], [10.701, 8.182, 4.949], [4.479, 1.223, 9.542], [1.315, 11.42, 3.957], [7.464, 10.985, 11.149], [9.734, 2.241, 1.217], [6.711, 9.491, 3.277], [3.685, 11.043, 1.013]], "O": [[1.062, 7.356, 1.141], [5.79, 7.462, 10.124], [8.715, 6.135, 9.413], [4.361, 8.76, 8.087], [2.6, 1.13, 2.391], [3.359, 8.507, 1.316], [9.733, 1.797, 4.848], [8.022, 1.013, 3.182], [2.538, 1.089, 11.253], [5.886, 8.634, 5.513], [2.154, 3.919, 1.085], [10.167, 7.102, 2.95], [3.576, 6.1, 11.111], [5.461, 11.523, 5.197], [9.772, 4.282, 4.16], [1.288, 9.92, 0.502], [0.673, 9.199, 3.415], [5.717, 2.501, 3.954], [3.142, 7.631, 5.343], [11.62, 5.003, 9.973], [8.596, 3.358, 7.94], [9.764, 7.398, 11.431], [3.587, 6.137, 3.023], [6.381, 7.123, 3.059], [3.217, 9.872, 3.768], [3.243, 5.873, 8.372], [1.416, 4.171, 4.443], [6.892, 1.388, 9.682], [0.473, 1.5, 5.759], [6.015, 5.885, 7.403], [9.022, 9.726, 3.015], [3.964, 0.648, 7.327], [1.66, 11.062, 6.468], [7.571, 1.503, 0.522], [5.203, 2.977, 1.146], [11.263, 10.138, 8.512], [7.972, 10.559, 5.134], [11.296, 4.103, 6.678], [8.153, 9.047, 9.598], [5.072, 11.12, 10.818], [9.939, 10.864, 11.497], [9.664, 0.867, 7.952], [7.288, 1.454, 5.864], [6.901, 11.186, 7.486], [10.151, 4.777, 1.207], [5.764, 11.384, 1.986], [7.313, 5.782, 0.36], [4.769, 3.745, 9.773], [0.109, 2.735, 2.606], [10.738, 10.643, 5.363], [4.313, 4.144, 5.776], [0.006, 7.291, 6.967], [2.767, 3.163, 8.006], [10.962, 0.051, 2.598], [3.131, 1.797, 5.108], [0.898, 6.786, 4.278], [11.557, 1.925, 11.391], [5.786, 2.664, 7.524], [8.836, 7.715, 6.892], [7.319, 4.736, 4.975], [2.325, 8.339, 10.425], [7.813, 3.419, 2.393], [0.732, 1.141, 8.422], [9.189, 3.486, 10.693], [7.156, 8.81, 0.724]], "Si": [[6.922, 11.456, 5.89], [1.99, 8.431, 0.37]]}}, "structure_relaxed_by_dft": {"cubic_cell_side_angstrom": 11.567, "positions_angstrom": {"Hf": [[7.972, 2.898, 4.322], [3.87, 7.426, 9.443], [7.687, 1.575, 7.892], [4.706, 4.421, 7.744], [2.135, 1.505, 6.915], [1.419, 2.119, 1.108], [9.433, 11.414, 3.916], [6.277, 1.691, 2.099], [9.855, 5.308, 10.888], [7.685, 7.525, 10.865], [11.215, 3.142, 4.841], [2.401, 7.969, 3.457], [11.2, 11.389, 7.082], [4.965, 1.876, 5.761]], "La": [[10.727, 2.947, 8.712], [3.419, 3.516, 3.359], [6.787, 8.469, 7.624], [4.886, 6.341, 1.121], [1.592, 5.735, 6.254], [0.373, 5.376, 2.41], [8.602, 5.32, 6.755], [10.35, 7.898, 8.697], [0.281, 11.326, 10.438], [3.757, 9.808, 6.116], [2.349, 4.366, 10.21], [8.303, 5.706, 2.627], [6.795, 3.558, 10.919], [5.262, 6.367, 4.957], [10.488, 9.051, 1.433], [10.634, 8.137, 4.904], [4.41, 1.208, 9.503], [1.297, 11.358, 3.936], [7.412, 10.93, 11.018], [9.673, 2.083, 1.174], [6.662, 9.446, 3.219], [3.631, 10.912, 1.038]], "O": [[0.955, 7.261, 1.003], [5.707, 7.39, 10.253], [8.663, 6.1, 9.33], [4.423, 8.705, 8.042], [2.607, 1.137, 2.382], [3.289, 8.364, 1.318], [9.642, 1.784, 4.769], [7.896, 0.931, 3.159], [2.52, 1.068, 11.183], [5.867, 8.589, 5.433], [2.143, 3.917, 1.068], [10.102, 7.032, 2.907], [3.395, 6.108, 11.023], [5.414, 11.428, 5.151], [9.64, 4.325, 4.306], [1.233, 9.842, 0.522], [0.692, 9.148, 3.356], [5.69, 2.491, 3.965], [3.134, 7.596, 5.323], [11.529, 5.011, 9.868], [8.51, 3.349, 7.881], [9.775, 7.375, 11.298], [3.522, 6.029, 3.03], [6.286, 7.085, 2.939], [3.233, 9.827, 3.709], [3.252, 5.869, 8.288], [1.387, 4.135, 4.444], [6.815, 1.394, 9.619], [0.407, 1.51, 5.786], [6.043, 5.877, 7.343], [9.012, 9.586, 3.096], [3.929, 0.638, 7.289], [1.64, 10.985, 6.425], [7.452, 1.538, 0.494], [5.199, 3.205, 1.258], [11.19, 10.038, 8.511], [7.942, 10.457, 5.153], [11.128, 4.116, 6.659], [8.113, 8.979, 9.507], [4.999, 11.026, 10.762], [9.818, 11.045, 11.47], [9.587, 0.846, 7.908], [7.238, 1.422, 5.833], [6.809, 11.094, 7.472], [10.091, 4.703, 1.21], [5.692, 11.338, 1.958], [7.385, 5.713, 0.337], [4.745, 3.767, 9.722], [0.105, 2.71, 2.619], [10.687, 10.577, 5.326], [4.232, 4.16, 5.766], [0.023, 7.202, 6.927], [2.691, 3.151, 7.982], [10.859, 0.074, 2.561], [3.074, 1.783, 5.087], [0.913, 6.749, 4.24], [11.532, 1.998, 11.259], [5.747, 2.652, 7.468], [8.848, 7.629, 6.745], [7.205, 4.737, 4.896], [2.31, 8.391, 10.307], [7.822, 3.341, 2.399], [0.732, 1.088, 8.409], [9.16, 3.433, 10.577], [7.395, 8.849, 0.746]], "Si": [[6.862, 11.345, 5.874], [1.94, 8.349, 0.332]]}}, "run_times": ["melt and quench on the learned potential PET-MAD-S 1.6 (with VASP's single points, to correct its pressure), 6 runs (98 to 103 atoms): 9,522 to 21,908 s each on 4 vCPUs (AMD EPYC).", "r²SCAN+rVV10 relaxation in VASP, 6 runs (98 to 103 atoms): 723 to 6,860 s each on 16 vCPUs (AMD EPYC).", "r²SCAN response to a field in VASP, 4 runs (98 to 103 atoms): 1,515 to 4,076 s each on 16 vCPUs (AMD EPYC, Intel Xeon).", "r²SCAN+rVV10 force constants in VASP, 4 runs (98 to 103 atoms): 2,020 to 4,034 s each on 16 vCPUs (AMD EPYC).", "r²SCAN+rVV10 elastic constants in VASP, 5 runs (98 to 103 atoms): 1,811 to 5,356 s each on 16 vCPUs (AMD EPYC, Intel Xeon).", "HSE06 levels in VASP, 4 runs (98 to 103 atoms): 492 to 746 s each on 16 vCPUs (AMD EPYC).", "r²SCAN optical spectrum in VASP, 4 runs (98 to 103 atoms): 1,123 to 1,814 s each on 16 vCPUs (AMD EPYC).", "r²SCAN+rVV10 elastic constants in VASP, with no result: 3,551 s on 16 vCPUs (AMD EPYC)."]}